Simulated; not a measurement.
{"formula": "CaAu2ZnAl", "space_group": "I-4m2", "property": "orbital make-up of the electronic states", "method": {"name": "r²SCAN, with Löwdin's projections of the states", "program": "our DFT code", "known_error": "In our tests on 61 crystals, our DFT code and VASP agreed within 0.05 eV on a centre and 1 point on a share nine times in ten, but another choice of orbitals often changes a share by 10 to 60% of itself, and typically moves a centre by 0.1 eV, or by 0.3 for an early metal's d and 0.7 for a metal's p."}, "notes": ["Our DFT code projects the states on free atoms' orbitals, made orthogonal by Löwdin's method, and our own script averages over energy, so counts and shares are approximate.", "A shell's centre is the mean energy of the middle 80% of its filled states, over all its element's atoms, and its marks are the means around their 10% and 90% points. Its count includes its share of the bonds, so a formally empty shell has one too.", "In our tests against measurement (in arXiv:1505.05245 and arXiv:2007.11150), r²SCAN put the d states of Zn and Cd 1.6 to 3.2 eV too high.", "Energies are from the Fermi level, and states are counted down to −12 eV, or −17 for Zn 3d and Al 3p. A shell may have gaps between its marks, so its centre is a mean and needn't be a level. Weight in a distant band can pull a mark far out, and the centre too.", "Densities of states are of both spins, and are converged to about 5%, except beside narrow peaks and in dips. Those at the Fermi level are averaged over about 0.1 eV, so beside a steep edge they take in its tail.", "The empty d shell of Ca is projected on for the shares, and not for the counts.", "The d shell of Ca is wide enough to take in part of the neighbours' states, so its weight at the Fermi level can be too high.", "These states are calculated without spin–orbit coupling, which would split Au 5d."], "caution": "Some of these results are doubtful; see the notes after them.", "structure": {"cell": {"a": 4.131, "c": 11.777}, "sites": [["Ca", "2a", 0, 0, 0], ["Au", "4e", 0, 0, 0.3829], ["Zn", "2c", 0, 0.5, 0.25], ["Al", "2d", 0, 0.5, 0.75]], "relaxed_in": "r²SCAN", "starting_structure": "a calculated one from the Alexandria database"}, "values": {"filled_shells": {"Au 5d": {"electrons_per_atom": 9.7, "centre_eV": -5.26, "lower_mark_eV": -6.5, "upper_mark_eV": -4.1}, "Zn 3d": {"electrons_per_atom": 10.0, "centre_eV": -7.67, "lower_mark_eV": -7.8, "upper_mark_eV": -6.6}, "Al 3p": {"electrons_per_atom": 2.7, "centre_eV": -3.52, "lower_mark_eV": -7.3, "upper_mark_eV": -0.4}}, "states_at_the_fermi_level_per_eV_per_atom": 0.46, "mean_states_per_eV_per_atom_in_ranges_from_the_fermi_level": {"−1.5 to 0 eV": 0.35, "−0.3 to 0 eV": 0.45, "0 to 0.3 eV": 0.46, "0 to 1.5 eV": 0.42}, "shares_at_the_fermi_level_percent": {"Al 3p": 28, "Ca 3d": 22, "Au 5d": 8, "the rest": 42}, "states_at_the_fermi_level_per_eV_per_atom_of_its_element": {"Ca 3d": 0.51, "Au 5d": 0.089, "Zn 3d": 0.008, "Al 3p": 0.64}}, "ground_state": {"method": "r²SCAN", "program": "our DFT code", "energy_above_hull_meV_per_atom": 13, "magnetic_order": "none"}, "notes_on_the_results": {"notes": ["Within 1.5 eV of the Fermi level the density of states, per eV and atom and averaged over about 0.1 eV, is highest (0.47) at +0.45 eV. Within 1.5 eV of the Fermi level it is lowest (0.30) at −0.95 eV.", "The rest of the states lies in shells that aren't named, such as most elements' outer s, or in no orbital, as between the atoms. At the Fermi level it is so large that the named shells are a poor description. Most metals' empty p shells aren't projected on, so their neighbours' counts and shares take in part of that weight."]}, "run_times": {"this_property": ["Our DFT code, r²SCAN single point with density of states, 2 runs (5 atoms, 9×9×9 k-mesh, 17×17×17 k-mesh for the density of states): 56 to 65 s each on 4 vCPUs (AMD EPYC).", "Of these, the runs added for the analysis of the shells (methods run: r²SCAN) used 4.3 vCPU-minutes.", "Of these, the runs added for the analysis of the Fermi level (methods run: r²SCAN) used 3.7 vCPU-minutes.", "A calculation may also rest on runs that weren't added for it."]}}